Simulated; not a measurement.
{"formula": "Zr2Pd2AlSb", "space_group": "I-42d", "property": "Seebeck coefficient against doping and temperature", "of": {"carriers": "holes"}, "method": {"name": "Boltzmann equation at a constant relaxation time, on r²SCAN's bands with spin–orbit coupling", "program": "The DFT code and BoltzTraP2 26.3.1", "known_error": "In our tests on 18 doped crystals with gaps under 1 eV in r²SCAN, it missed 76 measured coefficients by 24 μV/K in the median, and nine in ten by under 100."}, "notes": ["BoltzTraP2 interpolated the bands from 187 k-points that symmetry leaves distinct, and misses further points near the edges by about 1 meV.", "In an intermetallic compound of a transition metal, HSE06 can make the gap far too wide.", "Each mass is that of one parabolic band with as many holes and the same conductivity or Seebeck coefficient. Those are of the holes alone, and count the undoped crystal's own among them.", "The values without an axis are for grains of all orientations side by side.", "While one sign of carrier conducts, the coefficient depends on how the relaxation time changes with energy, and not on its length. The second set of values has scattering in proportion to the density of states, which in doped crystals missed measurements by more, nearly always falling short, and sometimes had the wrong sign.", "Doping only moves the Fermi level in the static crystal's bands, which is crude at 10²¹ per cm³. Phonon drag and polarons are left out, and whether the crystal can be so doped or so heated isn't calculated.", "The remaining notes are on the crystal's structure and ground state.", "In an intermetallic compound, boride, carbide or silicide of a transition metal, the gap in r²SCAN can be too wide as well as too narrow."], "caution": "Some of these results are doubtful; see the notes after them.", "structure": {"cell": {"a": 6.278, "c": 12.566}, "sites": [["Zr", "8c", 0, 0, 0.2456], ["Pd", "8d", 0.2413, 0.25, 0.125], ["Al", "4a", 0, 0, 0], ["Sb", "4b", 0, 0, 0.5]], "relaxed_in": "r²SCAN", "starting_structure": "a calculated one from the Open Quantum Materials Database"}, "values": {"net_doping_per_cm3": [1e+18, 1e+19, 1e+20, 1e+21], "seebeck_coefficient_microvolt_per_K": {"300 K": [705, 507, 310, 125], "600 K": [258, 563, 375, 179], "900 K": [-222, -2, 383, 210]}, "seebeck_coefficient_with_scattering_by_density_of_states_microvolt_per_K": {"300 K": [654, 456, 263, 98], "600 K": [-329, 481, 338, 147], "900 K": [-387, -328, 274, 179]}, "seebeck_coefficient_by_axis_microvolt_per_K": {"a": {"300 K": [710, 512, 315, 127], "600 K": [335, 565, 375, 177], "900 K": [-172, 60, 385, 206]}, "c": {"300 K": [675, 477, 281, 112], "600 K": [-56, 550, 377, 192], "900 K": [-355, -205, 372, 232]}}, "conductivity_over_relaxation_time_1e18_per_ohm_m_s": {"300 K": [0.015, 0.15, 1.5, 15], "600 K": [0.024, 0.13, 1.3, 13], "900 K": [0.38, 0.33, 1.1, 10]}, "conductivity_over_relaxation_time_by_axis_1e18_per_ohm_m_s": {"a": {"300 K": [0.019, 0.19, 1.9, 19], "600 K": [0.028, 0.17, 1.7, 16], "900 K": [0.41, 0.38, 1.5, 13]}, "c": {"300 K": [0.007, 0.07, 0.68, 5.4], "600 K": [0.014, 0.056, 0.54, 5.0], "900 K": [0.31, 0.23, 0.51, 4.6]}}, "undoped_seebeck_coefficient_microvolt_per_K": {"600 K": -304, "900 K": -242}, "undoped_seebeck_coefficient_with_scattering_by_density_of_states_microvolt_per_K": {"600 K": -549, "900 K": -389}, "undoped_seebeck_coefficient_by_axis_microvolt_per_K": {"a": {"600 K": -228, "900 K": -195}, "c": {"600 K": -508, "900 K": -366}}, "undoped_conductivity_over_relaxation_time_1e18_per_ohm_m_s": {"600 K": 0.025, "900 K": 0.39}, "undoped_conductivity_over_relaxation_time_by_axis_1e18_per_ohm_m_s": {"a": {"600 K": 0.027, "900 K": 0.42}, "c": {"600 K": 0.02, "900 K": 0.32}}, "undoped_carriers_of_each_sign_per_cm3": {"600 K": 4.9e+17, "900 K": 8.4e+18}, "fermi_level_below_the_valence_band_top_eV": {"300 K": [-0.14, -0.08, -0.02, 0.06], "600 K": [-0.34, -0.23, -0.11, 0.03], "900 K": [-0.4, -0.36, -0.21, -0.02]}, "conductivity_mass_in_electron_masses": {"300 K": [1.9, 1.9, 1.9, 1.9], "600 K": [2.1, 2.1, 2.1, 2.2], "900 K": [2.5, 2.5, 2.5, 2.7]}, "seebeck_mass_in_electron_masses": {"300 K": [5.1, 5.1, 5.1, 4.8], "600 K": [4.3, 4.3, 4.3, 4.0], "900 K": [3.7, 3.7, 3.7, 3.5]}, "highest_power_factor_over_relaxation_time_1e10_W_per_m_K2_s": {"300 K": 24, "600 K": 40, "900 K": 46}, "doping_at_that_power_factor_per_cm3": {"300 K": 7e+20, "600 K": 1e+21, "900 K": 1e+21}, "seebeck_coefficient_at_that_power_factor_microvolt_per_K": {"300 K": 154, "600 K": 179, "900 K": 210}, "gap_of_these_bands_eV": 0.66}, "ground_state": {"method": "r²SCAN", "program": "dft", "energy_above_hull_meV_per_atom": 18, "magnetic_order": "none"}, "notes_on_the_results": {"notes": ["The undoped crystal's own electrons and holes change the coefficient by 10 μV/K or more up to 10¹⁹ per cm³ at 600 K and up to 10²⁰ at 900 K, and the second set's often at heavier doping and lower temperature too. Those values, of which some even have their sign reversed, hang on the gap, and on giving electrons and holes the same relaxation time. HSE06 gives these bands a gap of 0.79 eV.", "The bands have a gap of 0.66 eV, against a gap of 0.69 eV without spin–orbit coupling.", "Within 0.3 eV of their top, the valence bands have maxima at Γ (one valley, shared by 2 bands), at Γ (one valley, 0.09 eV lower), at Γ (one valley, 0.25 eV lower) and at Γ (one valley, 0.29 eV lower).", "The undoped values hang on the gap, and the coefficient above all on the assumption that electrons and holes have the same relaxation time. At 300 K the gap is too wide for the sums to give them.", "The highest power factor is sought among the dopings of 10¹⁷ to 10²¹ per cm³ that give the coefficient the carriers' own sign, and leave the Fermi level within 0.5 eV of the gap. At 600 and 900 K it is still rising at one of those limits."]}, "run_times": {"this_property": ["r²SCAN+SOC single point with band energies, 4 runs (12 atoms, 75 k-points): from 9 s (bands at 7 k-points) to 81 s (bands at 97 k-points) on 16 vCPUs, summing to 2.8 min.", "BoltzTraP2, band interpolation and Boltzmann transport (12 atoms, 26 bands, 187 irreducible k-points): 13 s on 4 vCPUs (AMD EPYC).", "BoltzTraP2, band interpolation and search for valleys (12 atoms, 26 bands, 187 irreducible k-points): 14 s on 4 vCPUs (AMD EPYC).", "Together these used 46 vCPU-minutes."]}}